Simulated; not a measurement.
{"formula": "ZrTaAlC", "space_group": "P-3m1", "property": "plasma frequency and Fermi velocity", "method": {"name": "r²SCAN", "program": "The DFT code and BoltzTraP2 26.3.1", "known_error": "In our tests on 28 metals, its plasma frequencies missed the measured ones by 13% in the median and were mostly too high, most of all in the magnets Fe and FeSn, at 1.7 and 2.6 times the measured."}, "notes": ["BoltzTraP2 interpolated the bands from 181 irreducible k-points. The sums over the Fermi surface are at 300 K, without spin–orbit coupling. The plasma frequency is Drude's, unscreened. All electrons are taken to have one mean free path λ, which isn't calculated. Correlations that make electrons heavier are left out."], "values": {"plasma_frequency_eV": 3.34, "rms_fermi_velocity_1e5_m_per_s": 4.56, "resistivity_times_mean_free_path_1e-16_ohm_m2": 21.6, "lowest_plasma_frequency_eV": 2.34, "highest_plasma_frequency_eV": 3.74, "resistivity_times_mean_free_path_along_best_axis_1e-16_ohm_m2": 17.4, "resistivity_times_mean_free_path_along_worst_axis_1e-16_ohm_m2": 41.7}, "structure": {"cell": {"a": 3.195, "c": 14.226}, "sites": [["Zr", "2d", "1/3", "2/3", 0.0917], ["Ta", "2d", "1/3", "2/3", 0.4154], ["Al", "2d", "1/3", "2/3", 0.7401], ["C", "1a", 0, 0, 0], ["C", "1b", 0, 0, 0.5]], "relaxed_in": "r²SCAN", "starting_structure": "a calculated one from the Open Quantum Materials Database"}, "ground_state": {"method": "r²SCAN", "program": "dft", "energy_above_hull_meV_per_atom": 102, "magnetic_order": "none"}, "notes_on_the_results": {"notes": ["The plasma frequency is 3.74 eV in the ab plane and 2.34 along c, with a root mean square of 3.34. On their own k-mesh, these sums have 0.32 states per eV and atom at the Fermi level.", "The resistivity times λ is 17.4 × 10⁻¹⁶ Ω m² in the ab plane and 41.7 along c, with a harmonic mean of 21.6."]}, "run_times": {"this_property": ["r²SCAN single point with band energies (8 atoms, 432 k-points, bands at 100 k-points): 21 s on 4 vCPUs (Intel Xeon).", "r²SCAN single point with band energies, 2 runs (8 atoms, 432 k-points): 12 s (bands at 181 k-points) and 12 s (bands at 320 k-points) on 16 vCPUs (Intel Xeon).", "BoltzTraP2, band interpolation and Boltzmann transport, 2 runs (8 atoms, 5 bands): 4 s (181 irreducible k-points) and 7 s (100 irreducible k-points) on 4 vCPUs (AMD EPYC).", "Together these used 8.5 vCPU-minutes."]}}